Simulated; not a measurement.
{"formula": "SrB2Se4", "space_group": "Cc", "property": "infrared spectrum", "method": {"name": "r²SCAN, from the harmonic vibrations at Γ and the Born charges", "program": "dft", "known_error": "In our tests of r²SCAN on 200 measured infrared and Raman lines of 41 crystals, half of the frequencies were within 1.6% and nine in ten within 7%, soft ones worst, but no intensity was compared with a measurement."}, "notes": ["By symmetry, the optical modes are 19A′ + 20A″, seen in both Raman and infrared spectra.", "Only a few kinds of bond are examined in naming a mode's motion, so it may also stretch others.", "The lines are at their harmonic, transverse frequencies. Stability away from Γ wasn't calculated. Intensities are areas, averaged over directions and for a mole of the formula as it's written. A relative one has the largest as 100. Brackets give the direction of the field that is absorbed. Only the main shares of the kinetic energy are given.", "The remaining notes are on the crystal's structure and ground state.", "The gap in r²SCAN is typically 20 to 30% too narrow, by our tests."], "caution": "Some of these results are doubtful; see the notes after them.", "values": {"infrared_active_lines": 39, "strongest_line_cm-1": 537, "its_intensity_km_per_mol": 266, "total_intensity_km_per_mol": 1838, "highest_polar_longitudinal_frequency_cm-1": 809, "lines": [{"frequency_cm-1": 50, "symmetry": "A″ (∥ b)", "relative_intensity": 8, "raman_active": true, "kinetic_energy": "Se 50%, Sr 49%"}, {"frequency_cm-1": 51, "symmetry": "A′ (⊥ b)", "relative_intensity": 4, "raman_active": true, "kinetic_energy": "Se 68%, Sr 31%"}, {"frequency_cm-1": 56, "symmetry": "A″ (∥ b)", "relative_intensity": 0, "raman_active": true, "kinetic_energy": "Sr 56%, Se 43%"}, {"frequency_cm-1": 60, "symmetry": "A′ (⊥ b)", "relative_intensity": 12, "raman_active": true, "kinetic_energy": "Se 68%, Sr 30%"}, {"frequency_cm-1": 65, "symmetry": "A′ (⊥ b)", "relative_intensity": 12, "raman_active": true, "kinetic_energy": "Se 55%, Sr 42%"}, {"frequency_cm-1": 72, "symmetry": "A″ (∥ b)", "relative_intensity": 6, "raman_active": true, "kinetic_energy": "Se 81%, Sr 17%"}, {"frequency_cm-1": 79, "symmetry": "A″ (∥ b)", "relative_intensity": 2, "raman_active": true, "kinetic_energy": "Sr 77%, Se 22%"}, {"frequency_cm-1": 83, "symmetry": "A′ (⊥ b)", "relative_intensity": 3, "raman_active": true, "kinetic_energy": "Sr 53%, Se 46%"}, {"frequency_cm-1": 88, "symmetry": "A″ (∥ b)", "relative_intensity": 14, "raman_active": true, "kinetic_energy": "Se 66%, Sr 32%"}, {"frequency_cm-1": 93, "symmetry": "A′ (⊥ b)", "relative_intensity": 19, "raman_active": true, "kinetic_energy": "Se 55%, Sr 44%"}, {"frequency_cm-1": 99, "symmetry": "A″ (∥ b)", "relative_intensity": 5, "raman_active": true, "kinetic_energy": "Se 85%"}, {"frequency_cm-1": 105, "symmetry": "A′ (⊥ b)", "relative_intensity": 14, "raman_active": true, "kinetic_energy": "Se 61%, Sr 38%"}, {"frequency_cm-1": 114, "symmetry": "A′ (⊥ b)", "relative_intensity": 10, "raman_active": true, "kinetic_energy": "Se 84%"}, {"frequency_cm-1": 117, "symmetry": "A″ (∥ b)", "relative_intensity": 5, "raman_active": true, "kinetic_energy": "Se 71%, Sr 27%"}, {"frequency_cm-1": 119, "symmetry": "A″ (∥ b)", "relative_intensity": 1, "raman_active": true, "kinetic_energy": "Se 95%"}, {"frequency_cm-1": 145, "symmetry": "A″ (∥ b)", "relative_intensity": 0, "raman_active": true, "kinetic_energy": "Se 92%"}, {"frequency_cm-1": 146, "symmetry": "A′ (⊥ b)", "relative_intensity": 0, "raman_active": true, "kinetic_energy": "Se 96%"}, {"frequency_cm-1": 155, "symmetry": "A′ (⊥ b)", "relative_intensity": 2, "raman_active": true, "kinetic_energy": "Se 93%"}, {"frequency_cm-1": 159, "symmetry": "A″ (∥ b)", "relative_intensity": 1, "raman_active": true, "kinetic_energy": "Se 95%"}, {"frequency_cm-1": 161, "symmetry": "A′ (⊥ b)", "relative_intensity": 0, "raman_active": true, "kinetic_energy": "Se 94%"}, {"frequency_cm-1": 179, "symmetry": "A″ (∥ b)", "relative_intensity": 0, "raman_active": true, "kinetic_energy": "Se 95%"}, {"frequency_cm-1": 181, "symmetry": "A′ (⊥ b)", "relative_intensity": 3, "raman_active": true, "kinetic_energy": "Se 94%"}, {"frequency_cm-1": 221, "symmetry": "A″ (∥ b)", "relative_intensity": 0, "raman_active": true, "kinetic_energy": "Se 97%"}, {"frequency_cm-1": 235, "symmetry": "A′ (⊥ b)", "relative_intensity": 0, "raman_active": true, "kinetic_energy": "Se 100%"}, {"frequency_cm-1": 251, "symmetry": "A″ (∥ b)", "relative_intensity": 0, "raman_active": true, "kinetic_energy": "Se 99%"}, {"frequency_cm-1": 272, "symmetry": "A″ (∥ b)", "relative_intensity": 0, "raman_active": true, "kinetic_energy": "Se 99%"}, {"frequency_cm-1": 275, "symmetry": "A′ (⊥ b)", "relative_intensity": 0, "raman_active": true, "kinetic_energy": "Se 100%"}, {"frequency_cm-1": 356, "symmetry": "A′ (⊥ b)", "relative_intensity": 0, "raman_active": true, "kinetic_energy": "B 96%"}, {"frequency_cm-1": 358, "symmetry": "A″ (∥ b)", "relative_intensity": 0, "raman_active": true, "kinetic_energy": "B 96%"}, {"frequency_cm-1": 537, "symmetry": "A″ (∥ b)", "relative_intensity": 100, "raman_active": true, "kinetic_energy": "B 94%", "motion": "stretches B–Se"}, {"frequency_cm-1": 549, "symmetry": "A′ (⊥ b)", "relative_intensity": 27, "raman_active": true, "kinetic_energy": "B 94%", "motion": "stretches B–Se"}, {"frequency_cm-1": 578, "symmetry": "A″ (∥ b)", "relative_intensity": 13, "raman_active": true, "kinetic_energy": "B 93%", "motion": "stretches B–Se"}, {"frequency_cm-1": 579, "symmetry": "A′ (⊥ b)", "relative_intensity": 68, "raman_active": true, "kinetic_energy": "B 92%", "motion": "stretches B–Se"}, {"frequency_cm-1": 658, "symmetry": "A″ (∥ b)", "relative_intensity": 2, "raman_active": true, "kinetic_energy": "B 97%", "motion": "stretches B–Se"}, {"frequency_cm-1": 686, "symmetry": "A′ (⊥ b)", "relative_intensity": 49, "raman_active": true, "kinetic_energy": "B 94%", "motion": "stretches B–Se"}, {"frequency_cm-1": 772, "symmetry": "A′ (⊥ b)", "relative_intensity": 92, "raman_active": true, "kinetic_energy": "B 93%", "motion": "stretches B–Se"}, {"frequency_cm-1": 780, "symmetry": "A″ (∥ b)", "relative_intensity": 96, "raman_active": true, "kinetic_energy": "B 94%", "motion": "stretches B–Se"}, {"frequency_cm-1": 799, "symmetry": "A′ (⊥ b)", "relative_intensity": 99, "raman_active": true, "kinetic_energy": "B 94%", "motion": "stretches B–Se"}, {"frequency_cm-1": 801, "symmetry": "A″ (∥ b)", "relative_intensity": 20, "raman_active": true, "kinetic_energy": "B 93%", "motion": "stretches B–Se"}]}, "structure": {"cell": {"a": 6.882, "b": 16.039, "c": 6.402, "beta": 110.77}, "sites": [["Sr", "4a", 0, 0.1579, 0], ["B", "4a", 0.0813, 0.4809, 0.8848], ["B", "4a", 0.3051, 0.1376, 0.5591], ["Se", "4a", 0.0969, 0.2232, 0.4978], ["Se", "4a", 0.2732, 0.4929, 0.7064], ["Se", "4a", 0.3168, 0.0556, 0.7849], ["Se", "4a", 0.4714, 0.1403, 0.3676]], "relaxed_in": "r²SCAN", "starting_structure": "a calculated one from the Open Quantum Materials Database"}, "ground_state": {"method": "r²SCAN", "program": "dft", "energy_above_hull_meV_per_atom": 35, "magnetic_order": "none"}, "notes_on_the_results": {"notes": ["The second strongest line, at 799 cm⁻¹, is 99% as strong as the strongest, so a small error could make them change places.", "The Born charges, as means over directions and each element's atoms, are 2.67 for Sr, 1.33 for B and −1.33 for Se. A line's dipole needn't follow from the mean Born charges, since their principal values run from −0.16 to 2.28 for B and from −2.16 to −0.63 for Se.", "The remaining notes are on the crystal's structure and ground state.", "Another structure of this formula, one from our own calculations in space group Cccm, lies 26 meV per atom below the crystal."]}, "run_times": {"this_property": ["r²SCAN DFPT Γ-point phonons, permittivity and Born charges with their ground state (14 atoms, 48 k-points, further k-points of its own for the field's response): 2.2 min on 16 vCPUs (Intel Xeon)."]}}